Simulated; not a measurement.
{"formula": "Ca2SnO4", "space_group": "Cmce", "property": "band gap under pressure", "method": {"name": "r²SCAN, from cells of slightly less and more volume with the shape and atoms relaxed, at 0 K", "program": "dft", "known_error": "In our tests of r²SCAN on nine mostly stiff crystals without moments, the gap's dE/d ln V was on average 1.0 eV from the measured one and its dE/dP 7 meV per GPa, though a soft crystal's error per GPa can be many times that."}, "notes": ["The slopes leave out spin–orbit coupling, which can change them.", "The remaining notes are on the crystal's structure and ground state.", "The gap in r²SCAN is typically 20 to 30% too narrow, by our tests."], "caution": "Some of these results are doubtful; see the notes after them.", "structure": {"cell": {"a": 5.608, "b": 11.781, "c": 5.741}, "sites": [["Ca", "8f", 0, 0.1518, 0.4886], ["Sn", "4a", 0, 0, 0], ["O", "8e", 0.25, 0.4616, 0.25], ["O", "8f", 0, 0.1674, 0.0916]], "relaxed_in": "r²SCAN", "starting_structure": "a guess, made by putting other elements into another crystal's structure, and relaxing or resizing it with learned potentials"}, "values": {"gap_slope_with_pressure_meV_per_GPa": 62.6, "gap_slope_with_log_volume_eV": -8.27, "least_direct_gap_slope_with_log_volume_eV": -8.18, "hydrostatic_bulk_modulus_GPa": 132}, "measured": ["Measured on Ca2SnO4 (orthorhombic Pb2PtO4-type, Pbam): bulk modulus 125 GPa (300 K, high-pressure synchrotron powder XRD)."], "ground_state": {"method": "r²SCAN", "program": "dft", "energy_above_hull_meV_per_atom": 79, "band_gap_eV": 3.85, "band_gap_with_spin_orbit_eV": 3.85, "magnetic_order": "none"}, "notes_on_the_results": {"notes": ["With 2% less and more volume (steps of 0.02 in ln V), and the shape and atoms relaxed, the pressure changes by +2.76 and −2.53 GPa, which is a bulk modulus of 132 GPa. Each 1% of volume changes a by 0.47%, b by 0.32% and c by 0.21%.", "The r²SCAN gap changes by +166 meV when squeezed and by −165 meV when stretched, so dE/d ln V is −8.27 eV and dE/dP is 62.6 meV per GPa.", "The least direct gap changes by +165 meV when squeezed and by −163 meV when stretched, so its dE/d ln V is −8.18 eV and its dE/dP is 61.9 meV per GPa.", "A small strain leads to a lower energy, so the structure may be unstable, and these results are for it with its symmetry kept.", "The remaining notes are on the crystal's structure and ground state.", "The crystal lies 79 meV per atom above another structure of this formula, a measured one (COD 1529022) in space group Pbam."]}, "run_times": {"this_property": ["r²SCAN relaxation in a fixed cell, 6 runs (14 atoms, 200 k-points): from 7 s (1 step) to 12 s (4 steps) on 16 vCPUs (AMD EPYC), summing to 54 s.", "r²SCAN single point with band energies, 3 runs (14 atoms, 48 k-points, bands at 35 k-points): 11 to 12 s each on 4 vCPUs (AMD EPYC), summing to 35 s.", "Together these used 17 vCPU-minutes."]}}